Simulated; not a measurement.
{"formula": "YMoC2", "space_group": "Pnma", "property": "dilute substitutional solute", "of": {"solute": "Al"}, "method": {"name": "r²SCAN supercell, relaxed in a fixed cell and corrected for its strain", "program": "dft", "known_error": "In pure non-magnetic metals, plain r²SCAN missed 22 measured heats of solution by 0.13 eV on average and up to 0.5, 32 changes of volume by 0.6 Å³ and up to 3.8, with transition metals' the worst, and 18 bindings with a vacancy by 0.07 eV and up to 0.2, and all three heats at saturation were 0.3 to 0.7 eV too high; no compound was checked."}, "notes": ["One atom of Al took the place of one of Mo or Y or C in a supercell of 96 atoms that repeats every 11.4 Å, and the atoms were relaxed in the fixed cell. Each of four unlike sites was calculated.", "An element's sites are numbered in the order in which the structure lists them."], "values": {"replaces": "Mo", "heat_of_solution_from_its_element_eV": 1.0, "chemical_potential_of_the_replaced_atom_for_that_heat_from_its_element_eV": -0.32, "heat_of_solution_at_saturation_eV": 1.59, "change_of_volume_Å3_per_solute_atom": 0.6}, "structure": {"cell": {"a": 5.704, "b": 3.394, "c": 10.758}, "sites": [["Y", "4c", 0.0873, 0.25, 0.1378], ["Mo", "4c", 0.4011, 0.25, 0.8897], ["C", "4c", 0.1573, 0.25, 0.7526], ["C", "4c", 0.221, 0.25, 0.4821]], "relaxed_in": "r²SCAN", "starting_structure": "a calculated one from the Materials Project"}, "ground_state": {"method": "r²SCAN", "program": "dft", "energy_above_hull_meV_per_atom": 29, "magnetic_order": "none"}, "notes_on_the_results": {"notes": ["Its heat of solution on Mo is 1.00 eV, counted from fcc Al (space group Fm-3m). By these energies the host lies above a mixture of other phases, and so can't grow in equilibrium. The conditions that those would set stand in for its growth, and of them the one that favours the solute most is taken, with a chemical potential, counted from the element at 0 K, of −0.32 eV for Mo, in equilibrium with elemental C, solid Y₂Mo₂C₃ (structure by analogy) and solid Y₄C₇ from the Materials Project. The heat would be 2.61 eV on Y, 2.66 eV on C1 and 2.96 eV on C2, in the growth that favours each. At saturation the heat on Mo is 1.59 eV, with chemical potentials, counted from the elements at 0 K, of −0.60 eV for Al and −0.32 eV for Mo, in equilibrium with elemental C, solid Y₂Mo₂C₃ (structure by analogy), solid YAl₃C₃ from the Materials Project and solid Y₄C₇ from the Materials Project. That heat depends on how stable solid Y₂Mo₂C₃ really is, for which only a predicted structure was used. The higher the heat at saturation, the less dissolves. The host lies 29 meV per atom above its competing phases of other formulas, and is taken as level with them for the chemical potentials, which is a convention: setting them by the host and some of those phases could move a heat by many times that much.", "With the Al on Mo, relaxing moves the nearest atoms: 5 C by up to 0.11 Å outwards. The Al ends 0.03 Å off the site, and as nearest neighbours has 5 C at 2.09 to 2.28 Å. By the cell's stress and the host's bulk modulus, each atom of Al would swell the crystal by 0.6 Å³, or 5% of a mean atom's volume. This state has no moments, and no run started with one on the solute.", "On Y the Al would change the volume by −3.3 Å³, ends 0.67 Å off the site, and has 3 C at 2.05 Å. On C1 it would change the volume by +12.2 Å³, and has 2 C at 2.15 to 2.57 Å and 2 Mo at 2.38 to 2.44 Å. On C2 it would change the volume by +14.9 Å³, and has 3 Mo at 2.38 to 2.52 Å and 3 Y at 2.68 to 2.84 Å.", "No site between the atoms was calculated. Each cell was relaxed again after the Al had been pushed 0.3 Å off its place, so that no symmetry could hold it. That gained no more than 0.02 eV. A lower form may still have been missed. Zero-point motion and the entropy of vibrations are left out."]}, "run_times": {"this_property": ["Choice of a supercell: 2 s on 16 vCPUs (AMD EPYC).", "r²SCAN single point, 11 runs: from 8 s (16 atoms, 750 k-points) to 6.0 min (96 atoms, 5×5×5 k-mesh) on 16 vCPUs, summing to 20 min.", "r²SCAN relaxation in a fixed cell, 12 runs (96 atoms, 3×3×3 k-mesh): from 41 s (5 steps) to 6.9 min (7 steps) on 16 vCPUs, summing to 30 min.", "Together these used 13 vCPU-hours.", "Its runs, timed or not, include those on the perfect crystal, but not any shared ones behind its elements' energies and its competing phases."]}}